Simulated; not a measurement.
{"formula": "C15H15Br2Cu2N3O3", "space_group": "P-1", "property": "band gap under pressure", "method": {"name": "r²SCAN+rVV10, from cells of slightly less and more volume with the shape and atoms relaxed, at 0 K", "program": "dft", "known_error": "In our tests of r²SCAN on nine mostly stiff crystals without moments, the gap's dE/d ln V was on average 1.0 eV from the measured one and its dE/dP 7 meV per GPa, though a soft crystal's error per GPa can be many times that."}, "notes": ["Its molecules, chains or layers are only weakly bound to one another, so the modulus, and any slope per GPa, is rough.", "The remaining notes are on the crystal's structure and ground state.", "r²SCAN binds monovalent Cu in halides too weakly against divalent Cu and the metal, by 0.3 to 0.5 eV for each Cu atom in our tests against measurement. So it makes the real CuCl, CuBr and CuI unstable, and halides with less Cu too stable.", "r²SCAN+rVV10 puts Cu's and Ag's filled d levels too high, so such a compound's gap is typically 0.6 to 1.1 eV too narrow, and can close."], "caution": "Some of these results are doubtful; see the notes after them.", "values": {"gap_slope_with_pressure_meV_per_GPa": -39.2, "gap_slope_with_log_volume_eV": 0.58, "least_direct_gap_slope_with_log_volume_eV": 0.58, "hydrostatic_bulk_modulus_GPa": 14.8}, "structure": {"cell": {"a": 6.852, "b": 11.087, "c": 11.177, "alpha": 86.79, "beta": 78.51, "gamma": 78.49}, "sites": [["N", "2i", 0.1152, 0.4148, 0.234], ["N", "2i", 0.306, 0.8633, 0.863], ["N", "2i", 0.3907, 0.7865, 0.1754], ["H", "2i", 0.0182, 0.3443, 0.6007], ["H", "2i", 0.1328, 0.4388, 0.415], ["H", "2i", 0.0767, 0.9551, 0.6506], ["H", "2i", 0.0976, 0.8512, 0.2736], ["H", "2i", 0.115, 0.7158, 0.0282], ["H", "2i", 0.1011, 0.5937, 0.6036], ["H", "2i", 0.1435, 0.0392, 0.8307], ["H", "2i", 0.1938, 0.7745, 0.4652], ["H", "2i", 0.2272, 0.3816, 0.6517], ["H", "2i", 0.269, 0.9508, 0.2774], ["H", "2i", 0.3331, 0.3246, 0.015], ["H", "2i", 0.3422, 0.9335, 0.5872], ["H", "2i", 0.4062, 0.0141, 0.765], ["H", "2i", 0.4364, 0.8186, 0.4225], ["H", "2i", 0.47, 0.553, 0.6969], ["Cu", "2i", 0.2026, 0.2389, 0.225], ["Cu", "2i", 0.3954, 0.8577, 0.0158], ["C", "2i", -0.0175, 0.5419, 0.642], ["C", "2i", 0.0629, 0.4045, 0.6595], ["C", "2i", 0.1182, 0.5112, 0.164], ["C", "2i", 0.2008, 0.6347, 0.9794], ["C", "2i", 0.2136, 0.5187, 0.0359], ["C", "2i", 0.2292, 0.9221, 0.668], ["C", "2i", 0.2538, 0.8548, 0.2798], ["C", "2i", 0.2712, 0.9726, 0.7833], ["C", "2i", 0.2847, 0.7707, 0.8059], ["C", "2i", 0.295, 0.6462, 0.8582], ["C", "2i", 0.3181, 0.7838, 0.3899], ["C", "2i", 0.3219, 0.4148, 0.9709], ["C", "2i", 0.3972, 0.5429, 0.7913], ["C", "2i", 0.4139, 0.4266, 0.8489], ["C", "2i", 0.4626, 0.6798, 0.2184], ["O", "2i", 0.0294, 0.6205, 0.2154], ["O", "2i", 0.246, 0.7894, 0.6937], ["O", "2i", 0.41, 0.6619, 0.3402], ["Br", "2i", 0.242, 0.1551, 0.4233], ["Br", "2i", 0.2311, 0.101, 0.0662]], "relaxed_in": "r²SCAN+rVV10", "starting_structure": "a measured one from the Crystallography Open Database"}, "ground_state": {"method": "r²SCAN+rVV10", "program": "dft", "energy_above_hull_meV_per_atom": 257, "band_gap_eV": 1.21, "magnetic_order": "none"}, "notes_on_the_results": {"notes": ["With 2% less and more volume (steps of 0.02 in ln V), and the shape and atoms relaxed, the pressure changes by +0.33 and −0.27 GPa, which is a bulk modulus of 14.8 GPa. Each 1% of volume changes a by 0.52%, b by 0.25% and c by 0.32%, and the angles too.", "The r²SCAN+rVV10 gap changes by −12 meV when squeezed and by +11 meV when stretched, so dE/d ln V is 0.58 eV and dE/dP is −39.2 meV per GPa.", "The gap stays direct, so the least direct gap has nearly the same slope.", "A slope of under 1 eV in the volume is within the method's error, so even its sign is unsure.", "The remaining notes are on the crystal's structure and ground state.", "Its volume ends 6% smaller than in the measured structure from which it began. The calculation leaves out thermal and zero-point expansion."]}, "run_times": {"this_property": ["r²SCAN+rVV10 relaxation in a fixed cell, 11 runs (80 atoms, 60 k-points): from 48 s (1 step) to 2.9 min (10 steps) on 16 vCPUs, summing to 21 min.", "r²SCAN+rVV10 single point with band energies, 3 runs (80 atoms, 12 k-points, bands at 36 k-points): 26 s to 1.7 min each on 16 vCPUs (AMD EPYC), summing to 2.6 min.", "Together these used 6.2 vCPU-hours."]}}